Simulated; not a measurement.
{"formula": "MgMnCr2Se6", "space_group": "R3", "property": "magnetic moments under pressure", "method": {"name": "r²SCAN, from cells of slightly less and more volume with the shape and atoms relaxed, at 0 K", "program": "dft", "known_error": "In our tests of r²SCAN on three strongly magnetic metals, the net moment's fall with pressure was within 12% of the measured one in two of them, but three times too small in YFe₂, and in 29 crystals whose d ln m/d ln V was 1 or more, another meta-GGA found no magnetic order in half, and typically differed by a factor of two in the rest."}, "notes": ["The remaining notes are on the crystal's structure and ground state.", "r²SCAN can give a metal moments that are too large, or that the real one lacks, and can choose the wrong order."], "caution": "The crystal's structure or ground state is in some doubt; see the notes after the results.", "values": {"log_moment_slope_with_log_volume": 0.72, "hydrostatic_bulk_modulus_GPa": 73.2}, "structure": {"cell": {"a": 6.44, "c": 17.253}, "sites": [["Mg", "3a", 0, 0, 0], ["Mn", "3a", 0, 0, 0.4903], ["Cr", "3a", 0, 0, 0.3007], ["Cr", "3a", 0, 0, 0.8065], ["Se", "9b", 0.0178, 0.6706, 0.5628], ["Se", "9b", 0.0213, 0.3743, 0.0656]], "relaxed_in": "r²SCAN", "starting_structure": "a calculated one from the Alexandria database"}, "ground_state": {"method": "r²SCAN", "program": "dft", "energy_above_hull_meV_per_atom": 88, "magnetic_order": "ferromagnetic"}, "notes_on_the_results": {"notes": ["With 2% less and more volume (steps of 0.02 in ln V), and the shape and atoms relaxed, in the same magnetic order, the pressure changes by +1.53 and −1.40 GPa, which is a bulk modulus of 73.2 GPa. Each 1% of volume changes a by 0.32% and c by 0.36%.", "The integral of the spin density's size, which is 1.15 μB per atom, changes by −1.41% when squeezed and by +1.46% when stretched, so d ln m/d ln V is 0.72. The net moment doesn't change.", "The remaining notes are on the crystal's structure and ground state.", "The ground state's bands, in r²SCAN, touch or overlap only slightly, and that functional can close a real gap."]}, "run_times": {"this_property": ["r²SCAN relaxation in a fixed cell, 5 runs (10 atoms, 448 k-points, spin-polarised): from 29 s (1 step) to 57 s (4 steps) on 16 vCPUs (AMD EPYC), summing to 3.8 min."]}}